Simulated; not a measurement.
{"formula": "TiSnO4", "space_group": "I4_1md", "property": "point defect", "of": {"defect": "Sn on Ti's site"}, "method": {"name": "HSE06 supercell at one k-point, with the atoms held where r²SCAN left them after a search in PBEsol, and corrected for its size", "program": "VASP 6.6.1, with our DFT code for the band gap and the permittivities, and pydefect 0.10.1 for the correction", "known_error": "This sort of defect wasn't checked systematically, but donors' levels deeper than 0.1 eV were 0.3 eV from measured ones on average, and anion vacancies' 0.5 eV."}, "notes": ["Charges from +2 to −2 were calculated, in a supercell of 96 atoms whose images lie 11.2 Å apart. There, at one mean-value k-point, away from Γ, VASP relaxed 15 defect structures with PBEsol, and then, with r²SCAN, the best at each charge that the defect held. A relaxation stops, often at its first step in the second functional, once it is predicted to gain under 4 meV more in the first or 8 meV in the second, and that gain is counted. One that runs out of steps may have up to 50 meV left. The size correction (after Kumagai and Oba) uses a static permittivity of 26 to 137 by axis.", "An electron that might trap itself beside it wasn't sought. Only the nearest neighbours are listed, so longer bonds may be left out.", "In such a compound of Ti, HSE06's gap may be too wide as well as too narrow, and the levels' depths err with it.", "The remaining notes are on the crystal's structure and ground state.", "The gap in r²SCAN is typically 20 to 30% too narrow, by our tests."], "caution": "Some of these results are doubtful; see the notes after them.", "structure": {"cell": {"a": 6.618, "c": 6.177}, "sites": [["Ti", "4a", 0, 0, 0], ["Sn", "4a", 0, 0, 0.4978], ["O", "8b", 0, 0.1932, 0.7589], ["O", "8b", 0, 0.1965, 0.2363]], "relaxed_in": "r²SCAN", "starting_structure": "a calculated one from the Alexandria database"}, "values": {"host_band_gap_eV": 3.44, "stable_charges": [0], "further_charges_may_be_stable": true, "transition_levels": []}, "ground_state": {"method": "r²SCAN", "program": "our DFT code", "energy_above_hull_meV_per_atom": 49, "magnetic_order": "none"}, "notes_on_the_results": {"notes": ["VASP then ran HSE06 on two of the defect's structures and on the perfect cell, with the atoms held. Those are the states that were stable in r²SCAN or might become so, and the hybrid hasn't tested any other charge. The valence-band top is the perfect cell's highest level, moved by r²SCAN's step from its k-point to the true top, and the gap of 3.4 eV is HSE06's by our DFT code. These values leave out spin–orbit coupling, which hardly changes the ground state's gap.", "The study in r²SCAN has these doubts. A hole traps itself beside it by 0.14 eV, and in the perfect crystal by 0.21 eV, so the defect hardly binds it, and the energy and levels at a charge of +1 aren't counted. The hybrid ran only on its structures, so a level beside a charge of +1 isn't settled here either.", "The defect is neutral at every Fermi level, with no level found in the gap. No positive state was found to be stable in the gap (though the crossing (+1/0) lies only 0.05 eV inside the valence band). No negative state was found to be stable in the gap.", "Counting from the valence-band top, the study from r²SCAN's energies, in the same gap, has (+1/0) at 0.14 eV. That study's energy at a charge of +1 isn't plain r²SCAN's, whose self-interaction tends to spread a carrier. The trapped hole's energy is taken from its orbital, as calculated in the same structure without that carrier. Not all of that study's levels are settled.", "At a charge of 0, it has 6 O at 2.05 Å, where Ti had 6 O at 1.95 to 2.01 Å.", "The remaining notes are on the crystal's structure and ground state.", "Another structure of this formula, one from the Materials Project in space group Cmmm, lies 24 meV per atom below the crystal."]}, "run_times": {"this_property": ["Our DFT code, r²SCAN single point (12 atoms, 4×4×4 k-mesh): 8 s on 4 vCPUs (AMD EPYC).", "Our DFT code, HSE06 single point (12 atoms, 4×4×4 k-mesh): 14 s on 16 vCPUs (AMD EPYC).", "Our DFT code, r²SCAN single point with band energies (12 atoms, 5×5×5 k-mesh, bands at 4 k-points): 9 s on 4 vCPUs (AMD EPYC).", "Our DFT code, r²SCAN DFPT Γ-point phonons, permittivity and Born charges with their ground state (12 atoms, 5×5×5 k-mesh, further k-points of its own for the field's response): 26 s on 16 vCPUs (AMD EPYC).", "Our DFT code, r²SCAN DFPT Γ-point phonons with their ground state (12 atoms, 8×8×8 k-mesh): 53 s on 16 vCPUs (AMD EPYC).", "pydefect, finite-size charge corrections, 17 runs: 2 to 5 s each on 4 vCPUs, summing to 43 s.", "Its runs, timed or not, include those on the perfect crystal, and the semilocal search for the defect's structures."]}}